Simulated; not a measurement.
{"formula": "ZnCo2F6", "space_group": "P-31m", "property": "band gap", "method": {"name": "HSE06, without phonons or spin–orbit coupling", "program": "dft", "known_error": "In our tests on 44 magnetic insulators of 3d metals, HSE06 missed the measured gap, mostly an edge of absorption, by 0.7 eV on average, and was usually too wide."}, "notes": ["Whether the gap is direct is judged in the zone of the magnetic cell, which is twice as large as the crystal's primitive cell and folds its bands.", "Excitations within a partly filled d shell can absorb light far below this gap.", "The remaining notes are on the crystal's structure and ground state.", "r²SCAN+U can choose the wrong magnetic order, or give one to a crystal that really has none."], "structure": {"cell": {"a": 5.189, "c": 4.392}, "sites": [["Zn", "1a", 0, 0, 0], ["Co", "2d", "1/3", "2/3", 0.5], ["F", "6k", 0.3304, 0, 0.2562]], "relaxed_in": "r²SCAN+U (U = 2.3 eV on Co)", "starting_structure": "a calculated one from the Alexandria database"}, "values": {"band_gap_eV": 4.67, "gap_type": "direct", "least_direct_gap_eV": 4.67, "sizes_of_the_largest_moments_within_atomic_spheres_μB": {"Co": 2.66}}, "ground_state": {"method": "r²SCAN+U", "program": "dft", "energy_above_hull_meV_per_atom": 34, "band_gap_eV": 3.71, "magnetic_order": "antiferromagnetic"}, "run_times": {"this_property": ["HSE06 single point with band energies (18 atoms, 48 k-points, bands at 2 k-points, spin-polarised): 45 s on 16 vCPUs (AMD EPYC)."]}}